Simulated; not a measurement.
{"formula": "ScNbZn17", "space_group": "R3m", "property": "optical response and colour of a metal", "method": {"name": "r²SCAN", "program": "dft", "known_error": "In our tests on 21 metals, its reflectance near 633 nm missed the measured one by 4 percentage points in the median, but by 19 to 28 in copper, TiN and AuAl₂, and in an earlier test by 38 in VN."}, "notes": ["The spectrum is that of independent particles, without local fields or spin–orbit coupling. The free electrons' damping isn't calculated, but taken as 0.1 eV. The transitions between bands are smeared by 0.1 eV, and their lifetimes, which would smooth peaks and dips, are left out.", "A reflectance is a flat surface's at normal incidence, and the colour is that of its mirror reflection in daylight. They and ε are means over polarisations. The film is free-standing and has that mean ε, and the sunlight is AM1.5G. The sphere is far smaller than the wavelength, and a value for a range is a mean over photon energy. The dip is the lowest clear local minimum from 390 to 750 nm, and its place is only rough.", "The lowest plasmon is taken as the first energy at which ε₁ rises through zero with an ε₂ under 2, or under 5 if that zero is sharp. The strongest peak of energy loss can lie far higher. Over 8 eV ε₁ often grazes zero, so the plasmon can be many eV wide, and another zero could have counted. Its energy hasn't been tested against measurement."], "structure": {"cell": {"a": 8.667, "c": 12.765}, "sites": [["Sc", "3a", 0, 0, -0.0021], ["Nb", "3a", 0, 0, 0.3355], ["Zn", "3a", 0, 0, 0.5591], ["Zn", "3a", 0, 0, 0.7606], ["Zn", "9b", 0.1676, 0.8324, 0.1464], ["Zn", "9b", 0.1722, 0.8278, 0.4998], ["Zn", "9b", 0.1801, 0.8199, 0.845], ["Zn", "18c", 0.03, 0.3606, 0.3308]], "relaxed_in": "r²SCAN", "starting_structure": "a calculated one from the Alexandria database"}, "values": {"unscreened_plasma_energy_of_free_electrons_eV": 3.28, "least_unscreened_plasma_energy_over_polarisations_eV": 3.18, "polarisation_of_plasmon_and_onset": "none, as they are those of the mean ε", "lowest_plasmon_eV": 13.11, "interband_onset_eV": null, "reflectance_percent": {"450 nm": 57, "550 nm": 55, "633 nm": 56, "650 nm": 56}, "permittivity_at_633_nm": {"ε1": 6.7, "ε2": 29}, "dip_in_reflectance": {"wavelength_nm": 540, "reflectance_percent": 55}, "interband_ε2": {"0.5 eV": 73, "0.75 eV": 60, "1 eV": 35, "1.25 eV": 29, "1.5 eV": 29, "2 eV": 28, "3 eV": 30, "5 eV": 6.2}, "colour_CIELAB": {"L*": 79, "a*": 1, "b*": -1, "C*": 1}, "sunlight_absorbed_by_an_opaque_piece_percent": 41, "daylight_through_a_10_nm_film_percent": 16, "width_of_hyperbolic_range_eV": 0.0, "absorption_of_a_small_sphere_in_water_um2_per_um3": {"400 to 700 nm": 8.6, "700 to 1350 nm": 4.2}, "mean_interband_ε2_from_800_to_2500_nm": 43}, "ground_state": {"method": "r²SCAN", "program": "dft", "energy_above_hull_meV_per_atom": 46, "magnetic_order": "none"}, "notes_on_the_results": {"notes": ["The free electrons' plasma energy is 3.28 eV (3.2 across c and 3.5 along c). The mean ε₁ first rises through zero at 1.01 eV, but with an ε₂ of 36 that is too damped to count as a plasmon. The lowest zero that is sharp, or has little loss, is the plasmon at 13.11 eV.", "The mean ε₂ of the transitions between bands is already over 1 at 0.3 eV, the lowest energy that is looked at, so no onset is given. A clear window, in which it stays under 1 just above the plasmon, is looked for only where the plasmon lies under 5 eV.", "At 633 nm, depending on the polarisation, it reflects 57% across c and 54% along c, a contrast of 3 points.", "The absorption of a small sphere of it in water has no strong, clear peak between 0.5 and 5 eV, but rises to 42 μm² per μm³ by 5 eV. The sphere's plasmon needs ε₁ near −3.5 and a small ε₂.", "From 0.97 eV to 1.21 eV, ε₁ is negative for one polarisation and positive for another, and that is the widest of several such stretches. But to count as hyperbolic it has to be larger in size than ε₂ in both, and no such range is 0.05 eV wide. Within that stretch it comes nearest at 1.04 eV, where ε is 2.8 + 36i across c and −2.5 + 35i along c."]}, "run_times": {"this_property": ["r²SCAN single point with independent-particle optics (19 atoms, 200 k-points, 210 bands, k·p interpolation between the k-points): 4.5 min on 4 vCPUs (Intel Xeon)."]}}